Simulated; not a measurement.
{"material": "amorphous HfMgO₃ on GaN", "family": "amorphous insulators on GaN and silicon carbide", "design": {"channel": "GaN", "host": "Mg", "guest": "Hf", "share": 0.5, "nitrogen": 0}, "what": "one periodic stack of amorphous HfMgO₃ and GaN(0001), with two interfaces", "formula": "Ga120Hf23Mg23H18N120O78", "method": "Quenched from the melt with the learned potential PET-MAD, and partly relaxed in r²SCAN with the channel's inner planes held. The barriers use this stack's line-up, HSE06 edges for the channel, and dielectric-dependent PBE0 edges for the vibrating glass. The channel is two mirrored halves, whose backs are capped with hydrogen and face each other across a gap.", "check_against_measurements": {"summary": "Barriers for holes were compared with 18 photoemission values from three groups, mostly of simple oxides on GaN. A change of insulator within one group's values was 0.63 eV off, against 1.03 eV for predicting no change, but among the metal oxides alone it was hardly better than predicting no change. Barriers for electrons failed the same check (1.6 eV off, no better than no change), and oxynitrides, the interface's own dipole and the other properties are unchecked.", "properties": {"barrier for holes": {"bar": "missed, with an error in a change of 0.63 eV, where 0.5 was allowed and predicting no change gives 1.03", "least_change_taken_as_resolved": "0.65 eV"}}, "failed": {"barrier for electrons": "an error in a change of 1.63 eV, against a bar of 0.50 and 1.60 for predicting no change"}}, "known_limit": "Against 12 measured cases on GaN and SiC, ten of this method's conduction edges were within about 0.8 eV, as often high as low. MgO's was about 3 eV too low, and that of an oxide of Al and Ti 1.5 eV too high. So a change in the barrier for electrons between insulators was no better than predicting none.", "caveats": ["By our own rule, a cell is partly crystallised if its cations' strongest Bragg peak is over half a perfect crystal's. Glassy ones have 0.15 to 0.4 of it, and some lie between.", "The hybrid's gaps of these glasses can miss those of real films by about 2 eV either way. Silica's is 9.9 eV against a measured 8.9 (Afanas'ev and Stesmans, 2000), and MgO's barriers on GaN are 2.3 eV for holes and 0.1 for electrons, against a measured 1.2 and 2.8 (Supardan and colleagues, 2019)."], "against_photoemission": "This very pair wasn't compared. In the check's HfO₂ on GaN, the barrier for holes is 0.31 eV above the median of 2 series of measurements (whose values span 1.3 eV). In the check's MgO on GaN, the insulator's conduction edge over the channel's valence edge is 2.91 eV below one group's measured value, and the barrier for holes is 1.12 eV above one group's measured value. This design may miss by another amount.", "quench_ps": 14.1, "partly_crystallised": false, "strongest_bragg_peak_of_the_cations": 0.298, "barriers_ev": {"electrons": 2.057, "holes": 0.957}, "r2scan_gap_at_one_k_point_ev": 2.373, "largest_force_left_ev_angstrom": 0.151, "structure_from_learned_potential": {"lattice_angstrom": [[9.567, 5.524, 0.0], [-9.567, 5.524, 0.0], [0.0, 0.0, 46.389]], "sites_fractional": [["Ga", 0.9968, 0.5045, 0.6045], ["Ga", 0.1649, 0.8375, 0.6043], ["Ga", 0.9976, 0.0033, 0.604], ["Ga", 0.1621, 0.3347, 0.6042], ["Ga", 0.3266, 0.6671, 0.6036], ["Ga", 0.3298, 0.1682, 0.6058], ["Ga", 0.496, 0.5024, 0.6041], ["Ga", 0.6607, 0.8351, 0.6037], ["Ga", 0.4949, 0.0028, 0.6052], ["Ga", 0.6625, 0.336, 0.6039], ["Ga", 0.8294, 0.6712, 0.6052], ["Ga", 0.8283, 0.17, 0.6035], ["N", 0.1635, 0.6707, 0.5901], ["N", 0.3308, 0.0048, 0.5909], ["N", 0.1651, 0.1692, 0.5911], ["N", 0.3293, 0.5009, 0.5909], ["N", 0.4945, 0.8353, 0.5909], ["N", 0.4941, 0.335, 0.5911], ["N", 0.6616, 0.6683, 0.5908], ["N", 0.8295, 0.0017, 0.591], ["N", 0.6616, 0.1684, 0.5905], ["N", 0.8286, 0.5039, 0.5913], ["N", 0.9967, 0.8361, 0.5909], ["N", 0.9967, 0.3354, 0.5906], ["Ga", 0.1662, 0.6673, 0.5485], ["Ga", 0.3332, 0.0009, 0.549], ["Ga", 0.1671, 0.167, 0.5489], ["Ga", 0.3331, 0.5001, 0.5486], ["Ga", 0.4992, 0.8339, 0.5488], ["Ga", 0.4988, 0.3331, 0.5489], ["Ga", 0.6664, 0.6668, 0.5487], ["Ga", 0.8332, 0.0003, 0.5487], ["Ga", 0.6656, 0.1666, 0.5487], ["Ga", 0.8328, 0.5006, 0.549], ["Ga", 0.9997, 0.8333, 0.5488], ["Ga", 0.9998, 0.3338, 0.5487], ["N", 0.0, 0.5, 0.535], ["N", 0.1667, 0.8333, 0.535], ["N", 0.0, 0.0, 0.535], ["N", 0.1667, 0.3333, 0.535], ["N", 0.3333, 0.6667, 0.535], ["N", 0.3333, 0.1667, 0.535], ["N", 0.5, 0.5, 0.535], ["N", 0.6667, 0.8333, 0.535], ["N", 0.5, 0.0, 0.535], ["N", 0.6667, 0.3333, 0.535], ["N", 0.8333, 0.6667, 0.535], ["N", 0.8333, 0.1667, 0.535], ["Ga", 0.0, 0.5, 0.4929], ["Ga", 0.1667, 0.8333, 0.4929], ["Ga", 0.0, 0.0, 0.4929], ["Ga", 0.1667, 0.3333, 0.4929], ["Ga", 0.3333, 0.6667, 0.4929], ["Ga", 0.3333, 0.1667, 0.4929], ["Ga", 0.5, 0.5, 0.4929], ["Ga", 0.6667, 0.8333, 0.4929], ["Ga", 0.5, 0.0, 0.4929], ["Ga", 0.6667, 0.3333, 0.4929], ["Ga", 0.8333, 0.6667, 0.4929], ["Ga", 0.8333, 0.1667, 0.4929], ["N", 0.1667, 0.6667, 0.4791], ["N", 0.3333, 1.0, 0.4791], ["N", 0.1667, 0.1667, 0.4791], ["N", 0.3333, 0.5, 0.4791], ["N", 0.5, 0.8333, 0.4791], ["N", 0.5, 0.3333, 0.4791], ["N", 0.6667, 0.6667, 0.4791], ["N", 0.8333, 1.0, 0.4791], ["N", 0.6667, 0.1667, 0.4791], ["N", 0.8333, 0.5, 0.4791], ["N", 0.0, 0.8333, 0.4791], ["N", 1.0, 0.3333, 0.4791], ["Ga", 0.1667, 0.6667, 0.4369], ["Ga", 0.3333, 1.0, 0.4369], ["Ga", 0.1667, 0.1667, 0.4369], ["Ga", 0.3333, 0.5, 0.4369], ["Ga", 0.5, 0.8333, 0.4369], ["Ga", 0.5, 0.3333, 0.4369], ["Ga", 0.6667, 0.6667, 0.4369], ["Ga", 0.8333, 1.0, 0.4369], ["Ga", 0.6667, 0.1667, 0.4369], ["Ga", 0.8333, 0.5, 0.4369], ["Ga", 0.0, 0.8333, 0.4369], ["Ga", 1.0, 0.3333, 0.4369], ["N", 0.0, 0.5, 0.4231], ["N", 0.1667, 0.8333, 0.4231], ["N", 0.0, 0.0, 0.4231], ["N", 0.1667, 0.3333, 0.4231], ["N", 0.3333, 0.6667, 0.4231], ["N", 0.3333, 0.1667, 0.4231], ["N", 0.5, 0.5, 0.4231], ["N", 0.6667, 0.8333, 0.4231], ["N", 0.5, 0.0, 0.4231], ["N", 0.6667, 0.3333, 0.4231], ["N", 0.8333, 0.6667, 0.4231], ["N", 0.8333, 0.1667, 0.4231], ["Ga", 0.0, 0.5, 0.3809], ["Ga", 0.1667, 0.8333, 0.3809], ["Ga", 0.0, 0.0, 0.3809], ["Ga", 0.1667, 0.3333, 0.3809], ["Ga", 0.3333, 0.6667, 0.3809], ["Ga", 0.3333, 0.1667, 0.3809], ["Ga", 0.5, 0.5, 0.3809], ["Ga", 0.6667, 0.8333, 0.3809], ["Ga", 0.5, 0.0, 0.3809], ["Ga", 0.6667, 0.3333, 0.3809], ["Ga", 0.8333, 0.6667, 0.3809], ["Ga", 0.8333, 0.1667, 0.3809], ["N", 0.1667, 0.6667, 0.3671], ["N", 0.3333, 1.0, 0.3671], ["N", 0.1667, 0.1667, 0.3671], ["N", 0.3333, 0.5, 0.3671], ["N", 0.5, 0.8333, 0.3671], ["N", 0.5, 0.3333, 0.3671], ["N", 0.6667, 0.6667, 0.3671], ["N", 0.8333, 1.0, 0.3671], ["N", 0.6667, 0.1667, 0.3671], ["N", 0.8333, 0.5, 0.3671], ["N", 0.0, 0.8333, 0.3671], ["N", 1.0, 0.3333, 0.3671], ["H", 0.3333, 1.0, 0.3451], ["H", 0.1667, 0.1667, 0.3451], ["H", 0.3333, 0.5, 0.3451], ["H", 0.5, 0.8333, 0.3451], ["H", 0.6667, 0.6667, 0.3451], ["H", 0.6667, 0.1667, 0.3451], ["H", 0.8333, 0.5, 0.3451], ["H", 0.0, 0.8333, 0.3451], ["H", 1.0, 0.3333, 0.3451], ["Ga", 0.9977, 0.489, 0.9992], ["Ga", 0.1746, 0.8338, 0.0004], ["Ga", 0.005, 0.9958, 0.9981], ["Ga", 0.1607, 0.3247, 0.9978], ["Ga", 0.3345, 0.6628, 0.0071], ["Ga", 0.3393, 0.1649, 0.9989], ["Ga", 0.5035, 0.4969, 0.9995], ["Ga", 0.67, 0.8295, 0.0019], ["Ga", 0.5034, 0.9984, 0.0008], ["Ga", 0.6659, 0.3321, 0.9996], ["Ga", 0.8388, 0.6647, 0.0006], ["Ga", 0.8325, 0.1608, 0.9987], ["N", 0.1649, 0.66, 0.0132], ["N", 0.3383, 0.9999, 0.0143], ["N", 0.1707, 0.1639, 0.0126], ["N", 0.3314, 0.493, 0.0125], ["N", 0.5012, 0.8302, 0.015], ["N", 0.5002, 0.3308, 0.0142], ["N", 0.6702, 0.6625, 0.0142], ["N", 0.8389, 0.9975, 0.0133], ["N", 0.6692, 0.1662, 0.0135], ["N", 0.8359, 0.4971, 0.0138], ["N", 0.0052, 0.831, 0.0139], ["N", 0.9985, 0.3261, 0.0139], ["Ga", 0.1643, 0.6657, 0.0565], ["Ga", 0.3342, 0.0009, 0.0561], ["Ga", 0.1672, 0.166, 0.055], ["Ga", 0.3328, 0.4966, 0.0562], ["Ga", 0.5016, 0.8348, 0.0572], ["Ga", 0.5, 0.3325, 0.0559], ["Ga", 0.6674, 0.6658, 0.0561], ["Ga", 0.8354, 0.0008, 0.0556], ["Ga", 0.6678, 0.1676, 0.0557], ["Ga", 0.8334, 0.4995, 0.0558], ["Ga", 0.0003, 0.8336, 0.0558], ["Ga", 0.9997, 0.3321, 0.0556], ["N", 0.0, 0.5, 0.0698], ["N", 0.1667, 0.8333, 0.0698], ["N", 0.0, 0.0, 0.0698], ["N", 0.1667, 0.3333, 0.0698], ["N", 0.3333, 0.6667, 0.0698], ["N", 0.3333, 0.1667, 0.0698], ["N", 0.5, 0.5, 0.0698], ["N", 0.6667, 0.8333, 0.0698], ["N", 0.5, 0.0, 0.0698], ["N", 0.6667, 0.3333, 0.0698], ["N", 0.8333, 0.6667, 0.0698], ["N", 0.8333, 0.1667, 0.0698], ["Ga", 0.0, 0.5, 0.112], ["Ga", 0.1667, 0.8333, 0.112], ["Ga", 0.0, 0.0, 0.112], ["Ga", 0.1667, 0.3333, 0.112], ["Ga", 0.3333, 0.6667, 0.112], ["Ga", 0.3333, 0.1667, 0.112], ["Ga", 0.5, 0.5, 0.112], ["Ga", 0.6667, 0.8333, 0.112], ["Ga", 0.5, 0.0, 0.112], ["Ga", 0.6667, 0.3333, 0.112], ["Ga", 0.8333, 0.6667, 0.112], ["Ga", 0.8333, 0.1667, 0.112], ["N", 0.1667, 0.6667, 0.1258], ["N", 0.3333, 1.0, 0.1258], ["N", 0.1667, 0.1667, 0.1258], ["N", 0.3333, 0.5, 0.1258], ["N", 0.5, 0.8333, 0.1258], ["N", 0.5, 0.3333, 0.1258], ["N", 0.6667, 0.6667, 0.1258], ["N", 0.8333, 1.0, 0.1258], ["N", 0.6667, 0.1667, 0.1258], ["N", 0.8333, 0.5, 0.1258], ["N", 0.0, 0.8333, 0.1258], ["N", 1.0, 0.3333, 0.1258], ["Ga", 0.1667, 0.6667, 0.168], ["Ga", 0.3333, 1.0, 0.168], ["Ga", 0.1667, 0.1667, 0.168], ["Ga", 0.3333, 0.5, 0.168], ["Ga", 0.5, 0.8333, 0.168], ["Ga", 0.5, 0.3333, 0.168], ["Ga", 0.6667, 0.6667, 0.168], ["Ga", 0.8333, 1.0, 0.168], ["Ga", 0.6667, 0.1667, 0.168], ["Ga", 0.8333, 0.5, 0.168], ["Ga", 0.0, 0.8333, 0.168], ["Ga", 1.0, 0.3333, 0.168], ["N", 0.0, 0.5, 0.1818], ["N", 0.1667, 0.8333, 0.1818], ["N", 0.0, 0.0, 0.1818], ["N", 0.1667, 0.3333, 0.1818], ["N", 0.3333, 0.6667, 0.1818], ["N", 0.3333, 0.1667, 0.1818], ["N", 0.5, 0.5, 0.1818], ["N", 0.6667, 0.8333, 0.1818], ["N", 0.5, 0.0, 0.1818], ["N", 0.6667, 0.3333, 0.1818], ["N", 0.8333, 0.6667, 0.1818], ["N", 0.8333, 0.1667, 0.1818], ["Ga", 0.0, 0.5, 0.2239], ["Ga", 0.1667, 0.8333, 0.2239], ["Ga", 0.0, 0.0, 0.2239], ["Ga", 0.1667, 0.3333, 0.2239], ["Ga", 0.3333, 0.6667, 0.2239], ["Ga", 0.3333, 0.1667, 0.2239], ["Ga", 0.5, 0.5, 0.2239], ["Ga", 0.6667, 0.8333, 0.2239], ["Ga", 0.5, 0.0, 0.2239], ["Ga", 0.6667, 0.3333, 0.2239], ["Ga", 0.8333, 0.6667, 0.2239], ["Ga", 0.8333, 0.1667, 0.2239], ["N", 0.1667, 0.6667, 0.2377], ["N", 0.3333, 1.0, 0.2377], ["N", 0.1667, 0.1667, 0.2377], ["N", 0.3333, 0.5, 0.2377], ["N", 0.5, 0.8333, 0.2377], ["N", 0.5, 0.3333, 0.2377], ["N", 0.6667, 0.6667, 0.2377], ["N", 0.8333, 1.0, 0.2377], ["N", 0.6667, 0.1667, 0.2377], ["N", 0.8333, 0.5, 0.2377], ["N", 0.0, 0.8333, 0.2377], ["N", 1.0, 0.3333, 0.2377], ["H", 0.3333, 1.0, 0.2597], ["H", 0.1667, 0.1667, 0.2597], ["H", 0.3333, 0.5, 0.2597], ["H", 0.5, 0.8333, 0.2597], ["H", 0.6667, 0.6667, 0.2597], ["H", 0.6667, 0.1667, 0.2597], ["H", 0.8333, 0.5, 0.2597], ["H", 0.0, 0.8333, 0.2597], ["H", 1.0, 0.3333, 0.2597], ["Hf", 0.9744, 0.2807, 0.9294], ["Hf", 0.7805, 0.9774, 0.7245], ["O", 0.1835, 0.7275, 0.8017], ["O", 0.4869, 0.6732, 0.6879], ["O", 0.6614, 0.3572, 0.9604], ["O", 0.9887, 0.1803, 0.6931], ["O", 0.0958, 0.0242, 0.8599], ["Mg", 0.0266, 0.8837, 0.7289], ["O", 0.2032, 0.8448, 0.9613], ["O", 0.3265, 0.3378, 0.6888], ["Hf", 0.6786, 0.971, 0.8239], ["Mg", 0.6738, 0.1692, 0.8901], ["O", 0.8608, 0.6678, 0.7979], ["O", 0.1241, 0.2911, 0.9591], ["O", 0.718, 0.3804, 0.7429], ["O", 0.0062, 0.5337, 0.7376], ["O", 0.6621, 0.6329, 0.8588], ["O", 0.4422, 0.5163, 0.9047], ["O", 0.4962, 0.5064, 0.6454], ["Mg", 0.1094, 0.8579, 0.8746], ["O", 0.4915, 0.0315, 0.7485], ["Hf", 0.9992, 0.3504, 0.7236], ["O", 0.8115, 0.0911, 0.9054], ["O", 0.3039, 0.0323, 0.8072], ["O", 0.8508, 0.6767, 0.7387], ["O", 0.0661, 0.1855, 0.9046], ["Mg", 0.4635, 0.8579, 0.7236], ["O", 0.8381, 0.1355, 0.8018], ["O", 0.9495, 0.463, 0.7977], ["Mg", 0.1721, 0.725, 0.7234], ["Hf", 0.401, 0.0304, 0.9309], ["O", 0.8227, 0.7046, 0.6442], ["O", 0.0061, 0.5091, 0.643], ["O", 0.1704, 0.7159, 0.8575], ["O", 0.7171, 0.1514, 0.8486], ["O", 0.9734, 0.4519, 0.9599], ["Hf", 0.5376, 0.6798, 0.8776], ["O", 0.3204, 0.5831, 0.8014], ["O", 0.5313, 0.2117, 0.9111], ["O", 0.9419, 0.747, 0.8511], ["Mg", 0.667, 0.6738, 0.9403], ["O", 0.3216, 0.8209, 0.6916], ["O", 0.4877, 0.0006, 0.645], ["O", 0.1653, 0.8437, 0.6437], ["O", 0.1519, 0.2059, 0.8013], ["Mg", 0.0486, 0.5407, 0.8848], ["O", 0.6533, 0.8397, 0.644], ["O", 0.0691, 0.3371, 0.8454], ["Hf", 0.8417, 0.535, 0.7096], ["O", 0.6822, 0.8034, 0.7993], ["O", 0.3188, 0.6576, 0.6438], ["O", 0.1344, 0.9959, 0.6925], ["Mg", 0.6558, 0.1639, 0.6636], ["O", 0.2148, 0.9391, 0.9101], ["O", 0.5212, 0.8296, 0.8533], ["Mg", 0.1609, 0.5568, 0.7746], ["O", 0.0337, 0.9832, 0.9586], ["Mg", 0.4778, 0.8339, 0.6641], ["Hf", 0.6664, 0.6886, 0.6704], ["Hf", 0.9972, 0.6403, 0.8251], ["O", 0.821, 0.171, 0.6435], ["O", 0.0005, 0.0173, 0.6444], ["Hf", 0.3312, 0.72, 0.8335], ["O", 0.0144, 0.6946, 0.692], ["O", 0.5241, 0.9765, 0.9081], ["O", 0.8163, 0.137, 0.959], ["Hf", 0.6467, 0.1891, 0.7275], ["Mg", 0.9777, 0.3416, 0.6617], ["O", 0.8315, 0.3399, 0.6954], ["Mg", 0.3208, 0.9849, 0.6701], ["Mg", 0.4896, 0.7406, 0.7775], ["O", 0.1274, 0.4432, 0.9054], ["O", 0.6915, 0.526, 0.915], ["Mg", 0.2425, 0.4032, 0.822], ["O", 0.6587, 0.8199, 0.9631], ["O", 0.332, 0.5669, 0.8589], ["Hf", 0.8956, 0.3072, 0.8295], ["Hf", 0.6612, 0.963, 0.9352], ["O", 0.8208, 0.1703, 0.7399], ["Mg", 0.9941, 0.1608, 0.7764], ["Hf", 0.2268, 0.1339, 0.8292], ["Hf", 0.3201, 0.9109, 0.7772], ["O", 0.3139, 0.2633, 0.9104], ["O", 0.8426, 0.3442, 0.9094], ["Hf", 0.0423, 0.8243, 0.9374], ["O", 0.1618, 0.3343, 0.6447], ["O", 0.5131, 0.5034, 0.9605], ["Hf", 0.3161, 0.5068, 0.6712], ["O", 0.6457, 0.0169, 0.6969], ["O", 0.096, 0.3562, 0.7585], ["Mg", 0.8169, 0.6468, 0.8839], ["O", 0.5129, 0.9885, 0.9616], ["O", 0.8092, 0.8661, 0.6916], ["O", 0.9286, 0.8499, 0.9038], ["O", 0.9255, 0.9705, 0.751], ["Mg", 0.0041, 0.8383, 0.6641], ["O", 0.8104, 0.937, 0.8483], ["O", 0.4724, 0.881, 0.803], ["Mg", 0.1759, 0.1617, 0.9399], ["Hf", 0.147, 0.1622, 0.6734], ["Mg", 0.8575, 0.5305, 0.7693], ["Hf", 0.5031, 0.3339, 0.6703], ["Mg", 0.7995, 0.7733, 0.7697], ["O", 0.319, 0.3172, 0.8489], ["Hf", 0.4987, 0.3654, 0.9293], ["O", 0.663, 0.515, 0.6897], ["O", 0.3197, 0.7316, 0.752], ["O", 0.9079, 0.4757, 0.8526], ["Mg", 0.1499, 0.6739, 0.6634], ["Mg", 0.7872, 0.7544, 0.8293], ["O", 0.6161, 0.8318, 0.743], ["Hf", 0.252, 0.3763, 0.8865], ["O", 0.1728, 0.8713, 0.7485], ["O", 0.3576, 0.1703, 0.9583], ["O", 0.5215, 0.1896, 0.6936], ["O", 0.6615, 0.8064, 0.9091], ["Hf", 0.9227, 0.0053, 0.8843], ["O", 0.1446, 0.4777, 0.6922], ["O", 0.981, 0.6452, 0.91], ["O", 0.325, 0.1707, 0.6472], ["Hf", 0.8319, 0.4787, 0.9365], ["O", 0.6339, 0.3173, 0.6431], ["O", 0.8609, 0.6725, 0.96], ["Mg", 0.826, 0.011, 0.6607]]}, "structure_after_r2scan": {"lattice_angstrom": [[9.567, 5.524, 0.0], [-9.567, 5.524, 0.0], [0.0, 0.0, 46.389]], "sites_fractional": [["Ga", 0.9992, 0.5047, 0.6048], ["Ga", 0.1671, 0.8377, 0.6045], ["Ga", 0.9999, 0.0036, 0.6043], ["Ga", 0.1646, 0.3352, 0.6045], ["Ga", 0.3289, 0.6672, 0.6039], ["Ga", 0.332, 0.1685, 0.606], ["Ga", 0.4985, 0.5028, 0.6044], ["Ga", 0.663, 0.8352, 0.604], ["Ga", 0.4971, 0.003, 0.6054], ["Ga", 0.6645, 0.336, 0.6041], ["Ga", 0.8319, 0.6717, 0.6054], ["Ga", 0.8307, 0.1703, 0.6038], ["N", 0.1658, 0.6709, 0.5903], ["N", 0.3329, 0.005, 0.591], ["N", 0.1672, 0.1696, 0.5913], ["N", 0.3317, 0.5013, 0.591], ["N", 0.4966, 0.8355, 0.591], ["N", 0.4962, 0.3354, 0.5912], ["N", 0.664, 0.6687, 0.5909], ["N", 0.8317, 0.002, 0.5911], ["N", 0.6638, 0.1686, 0.5906], ["N", 0.8308, 0.5043, 0.5915], ["N", 0.999, 0.8367, 0.591], ["N", 0.999, 0.3358, 0.5907], ["Ga", 0.1665, 0.6673, 0.5487], ["Ga", 0.3335, 0.0009, 0.5491], ["Ga", 0.1673, 0.1671, 0.5491], ["Ga", 0.3332, 0.5001, 0.5489], ["Ga", 0.4994, 0.8339, 0.549], ["Ga", 0.499, 0.3332, 0.5491], ["Ga", 0.6665, 0.6668, 0.5489], ["Ga", 0.8333, 0.0003, 0.5489], ["Ga", 0.6659, 0.1666, 0.5488], ["Ga", 0.8331, 0.5008, 0.5492], ["Ga", 0.9999, 0.8335, 0.549], ["Ga", 0.0001, 0.3338, 0.5489], ["N", 0.0, 0.5, 0.535], ["N", 0.1667, 0.8333, 0.535], ["N", 0.0, 0.0, 0.535], ["N", 0.1667, 0.3333, 0.535], ["N", 0.3333, 0.6667, 0.535], ["N", 0.3333, 0.1667, 0.535], ["N", 0.5, 0.5, 0.535], ["N", 0.6667, 0.8333, 0.535], ["N", 0.5, 0.0, 0.535], ["N", 0.6667, 0.3333, 0.535], ["N", 0.8333, 0.6667, 0.535], ["N", 0.8333, 0.1667, 0.535], ["Ga", 0.0, 0.5, 0.4929], ["Ga", 0.1667, 0.8333, 0.4929], ["Ga", 0.0, 0.0, 0.4929], ["Ga", 0.1667, 0.3333, 0.4929], ["Ga", 0.3333, 0.6667, 0.4929], ["Ga", 0.3333, 0.1667, 0.4929], ["Ga", 0.5, 0.5, 0.4929], ["Ga", 0.6667, 0.8333, 0.4929], ["Ga", 0.5, 0.0, 0.4929], ["Ga", 0.6667, 0.3333, 0.4929], ["Ga", 0.8333, 0.6667, 0.4929], ["Ga", 0.8333, 0.1667, 0.4929], ["N", 0.1667, 0.6667, 0.4791], ["N", 0.3333, 1.0, 0.4791], ["N", 0.1667, 0.1667, 0.4791], ["N", 0.3333, 0.5, 0.4791], ["N", 0.5, 0.8333, 0.4791], ["N", 0.5, 0.3333, 0.4791], ["N", 0.6667, 0.6667, 0.4791], ["N", 0.8333, 1.0, 0.4791], ["N", 0.6667, 0.1667, 0.4791], ["N", 0.8333, 0.5, 0.4791], ["N", 0.0, 0.8333, 0.4791], ["N", 1.0, 0.3333, 0.4791], ["Ga", 0.1667, 0.6667, 0.4369], ["Ga", 0.3333, 1.0, 0.4369], ["Ga", 0.1667, 0.1667, 0.4369], ["Ga", 0.3333, 0.5, 0.4369], ["Ga", 0.5, 0.8333, 0.4369], ["Ga", 0.5, 0.3333, 0.4369], ["Ga", 0.6667, 0.6667, 0.4369], ["Ga", 0.8333, 1.0, 0.4369], ["Ga", 0.6667, 0.1667, 0.4369], ["Ga", 0.8333, 0.5, 0.4369], ["Ga", 0.0, 0.8333, 0.4369], ["Ga", 1.0, 0.3333, 0.4369], ["N", 0.0, 0.5, 0.4231], ["N", 0.1667, 0.8333, 0.4231], ["N", 0.0, 0.0, 0.4231], ["N", 0.1667, 0.3333, 0.4231], ["N", 0.3333, 0.6667, 0.4231], ["N", 0.3333, 0.1667, 0.4231], ["N", 0.5, 0.5, 0.4231], ["N", 0.6667, 0.8333, 0.4231], ["N", 0.5, 0.0, 0.4231], ["N", 0.6667, 0.3333, 0.4231], ["N", 0.8333, 0.6667, 0.4231], ["N", 0.8333, 0.1667, 0.4231], ["Ga", 0.0, 0.5, 0.3809], ["Ga", 0.1667, 0.8333, 0.3809], ["Ga", 0.0, 0.0, 0.3809], ["Ga", 0.1667, 0.3333, 0.3809], ["Ga", 0.3333, 0.6667, 0.3809], ["Ga", 0.3333, 0.1667, 0.3809], ["Ga", 0.5, 0.5, 0.3809], ["Ga", 0.6667, 0.8333, 0.3809], ["Ga", 0.5, 0.0, 0.3809], ["Ga", 0.6667, 0.3333, 0.3809], ["Ga", 0.8333, 0.6667, 0.3809], ["Ga", 0.8333, 0.1667, 0.3809], ["N", 0.1667, 0.6667, 0.3671], ["N", 0.3333, 1.0, 0.3671], ["N", 0.1667, 0.1667, 0.3671], ["N", 0.3333, 0.5, 0.3671], ["N", 0.5, 0.8333, 0.3671], ["N", 0.5, 0.3333, 0.3671], ["N", 0.6667, 0.6667, 0.3671], ["N", 0.8333, 1.0, 0.3671], ["N", 0.6667, 0.1667, 0.3671], ["N", 0.8333, 0.5, 0.3671], ["N", 0.0, 0.8333, 0.3671], ["N", 1.0, 0.3333, 0.3671], ["H", 0.3333, 1.0, 0.3451], ["H", 0.1667, 0.1667, 0.3451], ["H", 0.3333, 0.5, 0.3451], ["H", 0.5, 0.8333, 0.3451], ["H", 0.6667, 0.6667, 0.3451], ["H", 0.6667, 0.1667, 0.3451], ["H", 0.8333, 0.5, 0.3451], ["H", 0.0, 0.8333, 0.3451], ["H", 1.0, 0.3333, 0.3451], ["Ga", 0.9969, 0.4897, 0.9991], ["Ga", 0.1738, 0.8342, 0.0004], ["Ga", 0.0054, 0.9967, 0.9983], ["Ga", 0.1601, 0.3252, 0.998], ["Ga", 0.3349, 0.6642, 0.0067], ["Ga", 0.3392, 0.1663, 0.9988], ["Ga", 0.5036, 0.4979, 0.9994], ["Ga", 0.6711, 0.8313, 0.0023], ["Ga", 0.5028, 0.999, 0.0007], ["Ga", 0.6654, 0.3327, 0.9996], ["Ga", 0.8385, 0.6652, 0.0006], ["Ga", 0.8325, 0.1617, 0.9988], ["N", 0.1649, 0.6606, 0.0132], ["N", 0.3379, 0.0007, 0.0142], ["N", 0.1708, 0.1647, 0.0128], ["N", 0.3315, 0.4943, 0.0126], ["N", 0.5017, 0.8313, 0.015], ["N", 0.5001, 0.3319, 0.0143], ["N", 0.6702, 0.6633, 0.0143], ["N", 0.8399, 0.9992, 0.0136], ["N", 0.6688, 0.1668, 0.0135], ["N", 0.8354, 0.4975, 0.0139], ["N", 0.005, 0.8317, 0.014], ["N", 0.9983, 0.3271, 0.014], ["Ga", 0.1643, 0.6657, 0.0562], ["Ga", 0.3341, 0.0011, 0.0559], ["Ga", 0.1673, 0.1661, 0.0549], ["Ga", 0.3327, 0.4967, 0.0559], ["Ga", 0.5014, 0.8348, 0.0571], ["Ga", 0.4999, 0.3325, 0.0557], ["Ga", 0.6674, 0.6657, 0.056], ["Ga", 0.8356, 0.0012, 0.0556], ["Ga", 0.6678, 0.1677, 0.0555], ["Ga", 0.8333, 0.4995, 0.0556], ["Ga", 0.0003, 0.8337, 0.0557], ["Ga", 0.9996, 0.3321, 0.0556], ["N", 0.0, 0.5, 0.0698], ["N", 0.1667, 0.8333, 0.0698], ["N", 0.0, 0.0, 0.0698], ["N", 0.1667, 0.3333, 0.0698], ["N", 0.3333, 0.6667, 0.0698], ["N", 0.3333, 0.1667, 0.0698], ["N", 0.5, 0.5, 0.0698], ["N", 0.6667, 0.8333, 0.0698], ["N", 0.5, 0.0, 0.0698], ["N", 0.6667, 0.3333, 0.0698], ["N", 0.8333, 0.6667, 0.0698], ["N", 0.8333, 0.1667, 0.0698], ["Ga", 0.0, 0.5, 0.112], ["Ga", 0.1667, 0.8333, 0.112], ["Ga", 0.0, 0.0, 0.112], ["Ga", 0.1667, 0.3333, 0.112], ["Ga", 0.3333, 0.6667, 0.112], ["Ga", 0.3333, 0.1667, 0.112], ["Ga", 0.5, 0.5, 0.112], ["Ga", 0.6667, 0.8333, 0.112], ["Ga", 0.5, 0.0, 0.112], ["Ga", 0.6667, 0.3333, 0.112], ["Ga", 0.8333, 0.6667, 0.112], ["Ga", 0.8333, 0.1667, 0.112], ["N", 0.1667, 0.6667, 0.1258], ["N", 0.3333, 1.0, 0.1258], ["N", 0.1667, 0.1667, 0.1258], ["N", 0.3333, 0.5, 0.1258], ["N", 0.5, 0.8333, 0.1258], ["N", 0.5, 0.3333, 0.1258], ["N", 0.6667, 0.6667, 0.1258], ["N", 0.8333, 1.0, 0.1258], ["N", 0.6667, 0.1667, 0.1258], ["N", 0.8333, 0.5, 0.1258], ["N", 0.0, 0.8333, 0.1258], ["N", 1.0, 0.3333, 0.1258], ["Ga", 0.1667, 0.6667, 0.168], ["Ga", 0.3333, 1.0, 0.168], ["Ga", 0.1667, 0.1667, 0.168], ["Ga", 0.3333, 0.5, 0.168], ["Ga", 0.5, 0.8333, 0.168], ["Ga", 0.5, 0.3333, 0.168], ["Ga", 0.6667, 0.6667, 0.168], ["Ga", 0.8333, 1.0, 0.168], ["Ga", 0.6667, 0.1667, 0.168], ["Ga", 0.8333, 0.5, 0.168], ["Ga", 0.0, 0.8333, 0.168], ["Ga", 1.0, 0.3333, 0.168], ["N", 0.0, 0.5, 0.1818], ["N", 0.1667, 0.8333, 0.1818], ["N", 0.0, 0.0, 0.1818], ["N", 0.1667, 0.3333, 0.1818], ["N", 0.3333, 0.6667, 0.1818], ["N", 0.3333, 0.1667, 0.1818], ["N", 0.5, 0.5, 0.1818], ["N", 0.6667, 0.8333, 0.1818], ["N", 0.5, 0.0, 0.1818], ["N", 0.6667, 0.3333, 0.1818], ["N", 0.8333, 0.6667, 0.1818], ["N", 0.8333, 0.1667, 0.1818], ["Ga", 0.0, 0.5, 0.2239], ["Ga", 0.1667, 0.8333, 0.2239], ["Ga", 0.0, 0.0, 0.2239], ["Ga", 0.1667, 0.3333, 0.2239], ["Ga", 0.3333, 0.6667, 0.2239], ["Ga", 0.3333, 0.1667, 0.2239], ["Ga", 0.5, 0.5, 0.2239], ["Ga", 0.6667, 0.8333, 0.2239], ["Ga", 0.5, 0.0, 0.2239], ["Ga", 0.6667, 0.3333, 0.2239], ["Ga", 0.8333, 0.6667, 0.2239], ["Ga", 0.8333, 0.1667, 0.2239], ["N", 0.1667, 0.6667, 0.2377], ["N", 0.3333, 1.0, 0.2377], ["N", 0.1667, 0.1667, 0.2377], ["N", 0.3333, 0.5, 0.2377], ["N", 0.5, 0.8333, 0.2377], ["N", 0.5, 0.3333, 0.2377], ["N", 0.6667, 0.6667, 0.2377], ["N", 0.8333, 1.0, 0.2377], ["N", 0.6667, 0.1667, 0.2377], ["N", 0.8333, 0.5, 0.2377], ["N", 0.0, 0.8333, 0.2377], ["N", 1.0, 0.3333, 0.2377], ["H", 0.3333, 1.0, 0.2597], ["H", 0.1667, 0.1667, 0.2597], ["H", 0.3333, 0.5, 0.2597], ["H", 0.5, 0.8333, 0.2597], ["H", 0.6667, 0.6667, 0.2597], ["H", 0.6667, 0.1667, 0.2597], ["H", 0.8333, 0.5, 0.2597], ["H", 0.0, 0.8333, 0.2597], ["H", 1.0, 0.3333, 0.2597], ["Hf", 0.9705, 0.2783, 0.9294], ["Hf", 0.7837, 0.9779, 0.7247], ["O", 0.1849, 0.7302, 0.8019], ["O", 0.4915, 0.6742, 0.6884], ["O", 0.6585, 0.3564, 0.9606], ["O", 0.9937, 0.1823, 0.6933], ["O", 0.0971, 0.0266, 0.8597], ["Mg", 0.0309, 0.8876, 0.7292], ["O", 0.1988, 0.8425, 0.9614], ["O", 0.3313, 0.3389, 0.689], ["Hf", 0.6785, 0.9711, 0.8239], ["Mg", 0.6705, 0.1685, 0.89], ["O", 0.8615, 0.6674, 0.7982], ["O", 0.1206, 0.2895, 0.9596], ["O", 0.7207, 0.3803, 0.7434], ["O", 0.0099, 0.535, 0.7381], ["O", 0.6612, 0.6341, 0.8592], ["O", 0.4356, 0.509, 0.9042], ["O", 0.5005, 0.5079, 0.6456], ["Mg", 0.1111, 0.8592, 0.8741], ["O", 0.4965, 0.0335, 0.7488], ["Hf", 0.0035, 0.352, 0.7238], ["O", 0.8082, 0.0855, 0.9056], ["O", 0.3104, 0.0366, 0.8074], ["O", 0.8535, 0.6776, 0.7389], ["O", 0.0635, 0.1849, 0.9051], ["Mg", 0.4675, 0.8585, 0.7238], ["O", 0.8391, 0.1362, 0.8021], ["O", 0.9532, 0.4637, 0.7982], ["Mg", 0.1758, 0.728, 0.7237], ["Hf", 0.3982, 0.0314, 0.9307], ["O", 0.8268, 0.7065, 0.6444], ["O", 0.0118, 0.5095, 0.6433], ["O", 0.1711, 0.717, 0.8578], ["O", 0.7165, 0.1509, 0.8488], ["O", 0.9697, 0.4519, 0.9601], ["Hf", 0.5317, 0.6752, 0.8776], ["O", 0.32, 0.5828, 0.8016], ["O", 0.5286, 0.2133, 0.9112], ["O", 0.9415, 0.7462, 0.8515], ["Mg", 0.6671, 0.6748, 0.9406], ["O", 0.3259, 0.8225, 0.6919], ["O", 0.492, 0.0016, 0.6451], ["O", 0.1689, 0.8442, 0.6439], ["O", 0.1506, 0.2032, 0.8013], ["Mg", 0.0514, 0.5444, 0.8852], ["O", 0.6574, 0.8407, 0.6443], ["O", 0.0673, 0.3306, 0.8462], ["Hf", 0.8453, 0.5363, 0.71], ["O", 0.6828, 0.8028, 0.7994], ["O", 0.3235, 0.6588, 0.644], ["O", 0.1386, 0.9978, 0.6927], ["Mg", 0.6601, 0.1656, 0.6638], ["O", 0.2114, 0.9381, 0.9101], ["O", 0.5209, 0.8275, 0.8532], ["Mg", 0.1625, 0.5591, 0.7745], ["O", 0.0339, 0.9825, 0.9591], ["Mg", 0.4829, 0.8356, 0.6644], ["Hf", 0.6708, 0.6897, 0.6708], ["Hf", 0.998, 0.6402, 0.8254], ["O", 0.8253, 0.1721, 0.6437], ["O", 0.0041, 0.0185, 0.6446], ["Hf", 0.3314, 0.7203, 0.8336], ["O", 0.0183, 0.695, 0.6923], ["O", 0.5216, 0.9787, 0.9079], ["O", 0.8135, 0.1363, 0.9594], ["Hf", 0.6508, 0.1901, 0.7276], ["Mg", 0.9827, 0.3423, 0.6621], ["O", 0.8352, 0.3414, 0.6957], ["Mg", 0.3256, 0.9863, 0.6702], ["Mg", 0.4912, 0.7405, 0.7777], ["O", 0.1247, 0.4421, 0.9059], ["O", 0.689, 0.5263, 0.9151], ["Mg", 0.2398, 0.4009, 0.8215], ["O", 0.6624, 0.8231, 0.9636], ["O", 0.3258, 0.5655, 0.8592], ["Hf", 0.8953, 0.3061, 0.8299], ["Hf", 0.6567, 0.9614, 0.9351], ["O", 0.8248, 0.1709, 0.7401], ["Mg", 0.9936, 0.1605, 0.7764], ["Hf", 0.2295, 0.1356, 0.829], ["Hf", 0.324, 0.9137, 0.7773], ["O", 0.3084, 0.2575, 0.9096], ["O", 0.8372, 0.3395, 0.9098], ["Hf", 0.0391, 0.8231, 0.9372], ["O", 0.1662, 0.3358, 0.6449], ["O", 0.5112, 0.5045, 0.9605], ["Hf", 0.321, 0.508, 0.6716], ["O", 0.6504, 0.0172, 0.6968], ["O", 0.0991, 0.3574, 0.7587], ["Mg", 0.8149, 0.6465, 0.884], ["O", 0.5087, 0.9874, 0.9616], ["O", 0.8135, 0.8665, 0.692], ["O", 0.9238, 0.851, 0.9041], ["O", 0.9274, 0.9711, 0.7515], ["Mg", 0.0084, 0.8392, 0.6645], ["O", 0.8096, 0.9368, 0.8485], ["O", 0.474, 0.8818, 0.8029], ["Mg", 0.1729, 0.1609, 0.94], ["Hf", 0.1517, 0.1637, 0.6736], ["Mg", 0.8595, 0.5294, 0.7696], ["Hf", 0.5076, 0.3353, 0.6707], ["Mg", 0.801, 0.7731, 0.7699], ["O", 0.32, 0.3183, 0.8485], ["Hf", 0.4928, 0.3664, 0.9285], ["O", 0.667, 0.5162, 0.6899], ["O", 0.323, 0.7332, 0.7522], ["O", 0.9098, 0.4751, 0.8531], ["Mg", 0.1546, 0.6749, 0.6638], ["Mg", 0.7869, 0.7542, 0.8295], ["O", 0.6198, 0.8328, 0.7432], ["Hf", 0.2456, 0.3718, 0.8859], ["O", 0.1767, 0.8746, 0.7487], ["O", 0.3552, 0.1716, 0.9584], ["O", 0.5258, 0.1911, 0.6938], ["O", 0.6452, 0.798, 0.91], ["Hf", 0.9245, 0.0067, 0.8838], ["O", 0.1503, 0.4801, 0.6926], ["O", 0.9776, 0.6438, 0.9101], ["O", 0.3288, 0.1717, 0.6473], ["Hf", 0.8274, 0.4755, 0.9363], ["O", 0.6372, 0.3179, 0.6432], ["O", 0.8594, 0.6716, 0.9603], ["Mg", 0.83, 0.0124, 0.6613]]}, "definitions": "The barrier for holes is the channel's valence edge less the insulator's, and that for electrons is the insulator's conduction edge less the channel's. By our own rule, the glass's valence edge passes over one filled level for every 20 anions, which in oxides usually puts it 0.2 to 0.7 eV under the highest, and with nitrogen can put it further. Its conduction edge passes over up to as many empty levels that are spread over fewer than ten atoms.", "run_times": ["r²SCAN and HSE06 on the channel's crystal (4 atoms): 11 s on 16 vCPUs (Intel Xeon).", "melt, quench and vibrations of the glass with PET-MAD, 6 runs (110 atoms): 1,648 to 2,528 s each on 4 vCPUs (AMD EPYC).", "r²SCAN relaxation of the glass in the DFT code, 6 runs (110 atoms): 123 to 495 s each on 16 vCPUs (AMD EPYC, Intel Xeon).", "levels of the glass in the DFT code, once with HSE06 and twice with dielectric-dependent PBE0, 6 runs (110 atoms): 381 to 506 s each on 16 vCPUs (AMD EPYC).", "melt and quench of the insulator on the channel with PET-MAD, 10 runs (292 atoms): 868 to 1,559 s each on 16 vCPUs (AMD EPYC, Intel Xeon).", "r²SCAN relaxation of the stack in the DFT code, 10 runs (382 atoms): 396 to 1,047 s each on 16 vCPUs (AMD EPYC, Intel Xeon)."]}